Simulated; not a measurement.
{"formula": "Ca4EuO(BO3)3", "space_group": "Cm", "property": "piezoelectric response", "method": {"name": "r²SCAN, from the Berry phases and stresses of strained cells, the Born charges and the vibrations at Γ, at 0 K, with those charges from Berry phases, and with the electronic permittivity in HSE06, in its magnetic order", "program": "dft", "known_error": "In our tests of r²SCAN on three crystals like wurtzite, d₃₃ was 2 to 20% from the measured one, and a soft crystal's coefficients, or those whose electrons' and atoms' parts largely cancel, can be much further off; none of those tests was on a magnet."}, "notes": ["The coefficients are the independent ones of one domain, in Voigt's notation, with x along a and y in the plane of a and b. e is for a held strain, and d for a free crystal. Both change sign in the inverted crystal.", "The remaining notes are on the crystal's structure and ground state.", "r²SCAN puts Eu's filled 4f levels too high, which narrows the gap of a compound of divalent Eu or closes it, and its volume can be 5% too small. It also binds trivalent Eu too weakly, by about 0.6 eV for each Eu atom beyond its usual error, in our test against measurement.", "Beside the open 4f shell of trivalent Ce, Eu or Yb, the gap in r²SCAN usually opens at the 4f levels, and was 4 to 8 times too narrow in our tests on five oxides.", "r²SCAN can choose the wrong magnetic order, or give one to a crystal that really has none."], "caution": "The crystal's structure or ground state is in some doubt; see the notes after the results.", "values": {"largest_longitudinal_e_C_per_m2": 1.05, "largest_longitudinal_d_pC_per_N": 9.7, "largest_shear_d_pC_per_N": 18.4, "size_of_hydrostatic_d_pC_per_N": 3.6, "largest_longitudinal_g_mV_m_per_N": 87.3, "largest_thickness_coupling_k2_percent": 6.3, "largest_shear_thickness_coupling_k2_percent": 12.2, "largest_clamped_film_e31f_C_per_m2": 0.81, "largest_harvesting_figure_GPa": 6.0, "e_C_per_m2": {"e11": 0.26, "e12": 0.46, "e13": -0.14, "e15": 0.26, "e24": 0.33, "e26": 0.82, "e31": 0.45, "e32": 0.53, "e33": -0.03, "e35": 0.09}, "d_pC_per_N": {"d11": 1.8, "d12": 3.3, "d13": -3.2, "d15": 6.4, "d24": 9.2, "d26": 15.9, "d31": 2.9, "d32": 3.1, "d33": -3.0, "d35": 2.3}, "elastic_constants_GPa": {"C11": 168, "C12": 67.9, "C13": 83.3, "C22": 172, "C23": 67.8, "C33": 166, "C44": 29.4, "C55": 43.5, "C66": 49.1, "C15": 0.0, "C25": -1.7, "C35": 3.3, "C46": 3.8}}, "structure": {"cell": {"a": 8.057, "b": 16.033, "c": 3.567, "beta": 101.4}, "sites": [["Ca", "4b", 0, 0.113, 0], ["Ca", "4b", 0.1246, 0.3168, 0.3321], ["Eu", "2a", 0.3587, 0, 0.6734], ["B", "2a", 0.7336, 0, 0.3737], ["B", "4b", 0.3123, 0.194, 0.7569], ["O", "2a", 0.1841, 0, 0.0874], ["O", "2a", 0.5586, 0, 0.2772], ["O", "4b", 0.1552, 0.17, 0.5595], ["O", "4b", 0.3283, 0.2687, 0.9503], ["O", "4b", 0.32, 0.4255, 0.4212], ["O", "4b", 0.4523, 0.1442, 0.756]], "relaxed_in": "r²SCAN", "starting_structure": "a calculated one from the Open Quantum Materials Database"}, "ground_state": {"method": "r²SCAN", "program": "dft", "energy_above_hull_meV_per_atom": 0, "magnetic_order": "ferromagnetic", "kind_of_order_is_decided_in_this_method": false}, "notes_on_the_results": {"notes": ["Perturbation theory here doesn't take r²SCAN with spin, so the electronic permittivity, on which k² and g rest in part, is HSE06's. In our tests HSE06's electronic permittivity was 5% below the measured one in MnO, but 20 and 51% above it in two compounds of Eu.", "The longitudinal e is largest in size along (x, y, z) = (0.57, 0.76, 0.32), at +1.05 C/m². Of that, −0.19 comes from the electrons with the atoms held, and +1.24 from the atoms' shifts.", "A plate's most nearly longitudinal thickness vibration has a coupling k² of up to 6.3%, with the plate's normal along (x, y, z) = (0.59, 0.73, 0.34). Along it, the static permittivity with the cell held is 11.2, and the stiffness against stretching is 166 GPa. A shear thickness vibration's k² is up to 12.2%, with the normal along b. Its motion is along (x, y, z) = (0.97, 0.00, 0.23), with an e of 0.87 C/m² in size and a stiffness at zero field of 49.7 GPa. The static permittivity along that normal is 12.4.", "In a film that its substrate holds in the plane, the transverse coefficient e₃₁,f, which is the charge on its faces for a stretch in the plane, is up to 0.81 C/m² in size, with the film's normal along (x, y, z) = (0.51, 0.85, 0.13). With that normal, e₃₁,f is −0.81 C/m² for a stretch along (x, y, z) = (0.77, −0.52, 0.37), against −0.59 for one across that. Of the −0.81, +0.29 comes from the electrons with the atoms held, and −1.10 from the atoms' shifts. The harvesting figure e₃₁,f²/ε is up to 6.0 GPa, with the normal along (x, y, z) = (0.54, 0.83, 0.12), where e₃₁,f is 0.80 C/m² in size and the film's relative permittivity is 12.2.", "In size, the largest longitudinal d is 9.7 pC/N, along (x, y, z) = (0.56, 0.77, 0.31). The largest voltage coefficient g of a plate with electrodes on its faces, which is d over the free crystal's permittivity, both along its normal, is 87.3 mV m/N, along (x, y, z) = (0.63, 0.72, 0.30). The largest shear coefficient of any cut is 18.4 pC/N in size, with the field along b, and the shear in a plane that contains the field. The hydrostatic coefficient, which is the polarisation that an equal pressure on all sides gives, is 3.6 pC/N in size.", "For comparison, the crystal was relaxed again and calculated wholly in PBEsol, with a U of 8.8 eV on Eu. Its volume there is 1.2% smaller. Its gap on the k-mesh is then 2.81 eV. That gives a largest longitudinal e of 1.09 C/m² and d of 11.2 pC/N. That relaxation, and any run in PBEsol with phonons or Berry phases, count in this record's times, but not in its values.", "The remaining notes are on the crystal's structure and ground state.", "Its Eu has a moment of about 6 μB, which marks it as trivalent, or nearly so. The real trivalent ion has no moment in its ground state, since its orbital moment, which is left out here, cancels its spin. r²SCAN also puts its one empty majority-spin 4f level at or just above the Fermi level, which closes any real gap or makes it far too narrow.", "The magnetic order is undecided, since the lowest states are too close to rank with confidence."]}, "run_times": {"this_property": ["r²SCAN finite-difference Γ-point phonons with their ground state (18 atoms, 192 k-points, spin-polarised): 32 min on 16 vCPUs (Intel Xeon).", "r²SCAN single point with Berry-phase polarisation, 68 runs (18 atoms, spin-polarised): from 34 s to 3.0 min (both of those: 275 k-points) on 16 vCPUs, summing to 1.7 h.", "HSE06 single point (18 atoms, 40 k-points, spin-polarised): 2.3 min on 16 vCPUs (Intel Xeon).", "HSE06 DFPT permittivity and Born charges with their ground state (18 atoms, 40 k-points, further k-points of its own for the field's response, spin-polarised): 8.3 min on 32 vCPUs (Intel Xeon).", "PBEsol+U single point, 4 runs (18 atoms, spin-polarised): from 15 s (24 k-points, light settings) to 27 s (48 k-points) on 4 vCPUs (AMD EPYC), summing to 78 s.", "PBEsol+U single point (18 atoms, 192 k-points, spin-polarised): 21 s on 16 vCPUs (AMD EPYC).", "PBEsol+U search for the lowest filling of the orbitals, 2 runs (18 atoms, 10 k-points, spin-polarised, light settings): 15 to 40 s each on 4 vCPUs (AMD EPYC).", "PBEsol+U relaxation (18 atoms, 48 k-points, spin-polarised, 5 steps): 15 s on 16 vCPUs (AMD EPYC).", "PBEsol+U single point with band energies, 2 runs (18 atoms, 192 k-points, spin-polarised): 25 s (bands at 34 k-points) and 36 s (bands at 97 k-points) on 16 vCPUs (AMD EPYC).", "PBEsol+U DFPT Γ-point phonons, permittivity and Born charges with their ground state (18 atoms, 81 k-points, 160-point k-mesh for the field's response in a reduced basis, spin-polarised): 45 min on 16 vCPUs (Intel Xeon).", "PBEsol+U single point with Berry-phase polarisation, 9 runs (18 atoms, 63 k-points, spin-polarised): 50 s to 2.5 min each on 4 vCPUs (Intel Xeon), summing to 13 min.", "Together these used 54 vCPU-hours."]}}